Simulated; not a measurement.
{"formula": "Cs2AgScI6", "space_group": "Fm-3m", "property": "electric field gradients and quadrupole couplings", "method": {"name": "r²SCAN+rVV10", "program": "dft", "known_error": "In our tests on 74 crystals, 83 quadrupole couplings of various elements lay typically 10% from the measured ones, and within 25% four times in five, though small ones can be far off."}, "notes": ["The gradients are for atoms at rest. Vzz is the tensor's principal value of largest size. A coupling is the size of eQVzz/h, for the isotope's tabulated quadrupole moment Q (Stone, IAEA, INDC(NDS)-0833, 2021).", "Spin–orbit coupling is left out, which can move the gradients at and beside I. In our tests it moved some heavy elements' by next to nothing, and Bi's in Bi₂Se₃ by over half.", "The remaining notes are on the crystal's structure and ground state.", "r²SCAN+rVV10 puts Cu's and Ag's filled d levels too high, so such a compound's gap is typically 1 to 2 eV too narrow, and can close.", "With spin–orbit coupling a gap in r²SCAN+rVV10 is usually too narrow, so it needn't be nearer the real one than the gap without."], "structure": {"cell": {"a": 11.728}, "sites": [["Cs", "8c", 0.25, 0.25, 0.25], ["Ag", "4a", 0, 0, 0], ["Sc", "4b", 0.5, 0.5, 0.5], ["I", "24e", 0.2546, 0, 0]], "relaxed_in": "r²SCAN+rVV10", "starting_structure": "a calculated one from the Open Quantum Materials Database"}, "values": {"sites": {"Cs": {"Vzz_1e21_V_per_m2": 0.0}, "Ag": {"Vzz_1e21_V_per_m2": 0.0}, "Sc": {"Vzz_1e21_V_per_m2": 0.0}, "I": {"Vzz_1e21_V_per_m2": 28.3, "asymmetry": 0.0, "Vzz_axis": "along ⟨100⟩ (along its bonds to Ag and Sc)", "isotope": "127I", "quadrupole_coupling_size_MHz": 471, "highest_NQR_line_MHz": 141}}}, "ground_state": {"method": "r²SCAN+rVV10", "program": "dft", "energy_above_hull_meV_per_atom": 21, "magnetic_order": "none"}, "notes_on_the_results": {"notes": ["Among the atoms of I, Vzz lies along 3 different directions.", "By Löwdin's projections, I's p orbital along the axis of Vzz holds 1.70 electrons, and the two across it 1.85 each on average. These counts move charge from anions to cations, so they compare only between sites with like neighbours, and to about 0.03 electron. In our tests an imbalance of under 0.2 electron followed the gradient poorly."]}, "run_times": {"this_property": ["r²SCAN+rVV10 single point with electric field gradients (10 atoms, 5×5×5 k-mesh): 25 s on 4 vCPUs (Intel Xeon).", "r²SCAN+rVV10 single point (10 atoms, 5×5×5 k-mesh): 34 s on 4 vCPUs (Intel Xeon).", "Together these used 3.9 vCPU-minutes."]}}